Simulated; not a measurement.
{"step": "cymene* + O* → cyclo[C(CH(CH2)(CH3))CHCHC(CH3)CHCH]* + OH*", "abbreviations": {"cymene": "p-cymene, C10H14"}, "face": "Ru(10-15)", "about": "Part of a network of reactions for the thermal atomic layer deposition of Ru on itself. The slab was cut from the crystal at rev-vdW-DF2's lattice (a = 2.711, c = 4.276 Å), and is 7.2 Å thick, with its lowest 50% of atoms held. It has narrow (0001) terraces, between steps of both close-packed sorts. In rev-vdW-DF2's tests of this slab with Cl, CO and an adatom, a finer k-mesh than the energies' moved an energy of adsorption by up to 0.01 eV (0.6%), a wider cell (where the site was the same) by 0.01 eV (0.6%), and more held layers by 0.13 eV (7.0%), where the percentages are of those energies' mean size.", "method": "Plane-wave PAW DFT in our DFT code. rev-vdW-DF2 made the structures and vibrations, from starts that learned potentials proposed, and r²SCAN+rVV10, optB88-vdW and RPBE are single points on those structures. optB88-vdW is close kin to rev-vdW-DF2, so their agreement shows little, and RPBE has no dispersion, so it binds large fragments too weakly. A star marks what is adsorbed. Each fragment is alone in its cell on a clean face, where a film that grows is crowded and rough. Energies are electronic, with no zero-point energy unless they say so. The slab is Ru100, with its lowest 50 atoms held, in a cell of 1.69 nm² by 25 Å, with a dipole correction. Its k-mesh is 2×2 shifted for structures and 2×2 shifted for energies, which are extrapolated from a Gaussian smearing of 0.2 eV. Each energy had a search for lower electronic states. rev-vdW-DF2's also tested for a magnet, and the other methods have spin only where it found one. Wavenumbers are with the slab held still, so by the reduced mass the stretch of a bond to one of its atoms is too low, by up to about half where that atom is much the lighter. Reactants and products are each at their lowest found, and apart, from runs that aren't among those timed here. Atoms count as bonded within 1.22 times the sum of their covalent radii plus 0.1 Å, and hollows of different stacking aren't told apart.", "search": "The learned potential PET-MAD began 18 scans and 40 guesses with the bonds half made, and refined the lowest, which it also tried at 24 other places. Another learned potential climbed from 32 copies of the lowest tops. DFT tried 4 of the lowest paths, and a lower one may exist. Moves between sites and conformers are taken to be faster than the step. One calculator jumped between all these structures, which is the likely cause of any warning on its trajectory's energy.", "known_errors": ["Against 15 barriers of small molecules on Ru, Rh, Ir and NiAl, derived from measurements (three are those of functionals that match molecular beams, one of them RPBE), the mean absolute error was 0.41 eV (46% of the mean size) in rev-vdW-DF2, 0.50 (55%) in r²SCAN+rVV10, 0.35 (39%) in optB88-vdW and 0.16 (18%) in RPBE. On average rev-vdW-DF2 put the 7 from the gas 0.56 eV (77%) too low, the 5 splittings on the surface 0.29 eV (31%) too low and the 3 recombinations 0.28 eV (22%) too high. In rev-vdW-DF2, 29 differences between them of over 0.2 eV (0.87 on average) were 58% off, and 86% had the right sign. So rev-vdW-DF2 missed our pass mark (0.2 eV and 25%, with differences under 50% off and 85% right in sign). RPBE met it. Trends between faces are barely tested. No measured case had a halogen, a precursor or a large ligand, or was on Mo or a silicide.", "A random 162 steps were searched again on PET-MAD alone, about three times as hard and from another seed. In rev-vdW-DF2 its top was over 0.1 eV lower (about 14% of a typical barrier) in 24, and that much higher in 11. Only 10 of the lower ones were converged saddles that lead to the products, and those were at most 0.5 eV lower.", "As a test of the program alone, VASP made r²SCAN+rVV10 single points on the same structures for 1099 steps of smaller fragments without spin. Its barriers differed from our DFT code's by a mean 0.004 eV (0.6% of their mean size), and by at most 0.03."], "outcome": "The top is a saddle that was converged on DFT's forces, with a negative curvature along its mode. DFT relaxations from its two sides gave the structures before and after it. Those could stop at 0.05 eV/Å, so either may be a shelf and no true minimum.", "top_above_the_reactants_eV": {"rev-vdW-DF2": 1.5, "r²SCAN+rVV10": 1.57, "optB88-vdW": 1.57, "RPBE": 1.78, "range": "0.28 eV, 17% of their mean size (0.07 eV without RPBE)"}, "reaction_energy_eV": {"rev-vdW-DF2": 0.0, "r²SCAN+rVV10": 0.01, "optB88-vdW": 0.0, "RPBE": -0.08, "range": "0.09 eV, of values near zero (0.01 eV without RPBE)", "signs": "too near zero to tell"}, "rates": {"about": "By transition-state theory, at kT/h over the highest in free energy of the top and the two sides, with no tunnelling, diffusion or count of equivalent paths. Where two fragments meet, a constant is per site, and is to be multiplied by both coverages. The adsorbate's atoms vibrate harmonically on a rigid slab, with imaginary modes and those under 50 cm⁻¹ raised to that, which understates the entropy of what is loosely bound.", "°C": [200, 300, 400], "forward": {"rev-vdW-DF2_zero_point_change_to_the_top_eV": -0.17, "rev-vdW-DF2_prefactor_over_the_top_at_300_°C_per_s": "3.7e+12", "log10_rate_constant_per_s": {"rev-vdW-DF2": [-1.7, 0.8, 2.6], "r²SCAN+rVV10": [-2.4, 0.3, 2.2], "optB88-vdW": [-2.4, 0.3, 2.2], "RPBE": [-4.6, -1.6, 0.6], "range": [2.9, 2.4, 2.0], "range_without_RPBE": [0.7, 0.5, 0.4]}}, "backward": {"rev-vdW-DF2_zero_point_change_to_the_top_eV": -0.15, "rev-vdW-DF2_prefactor_over_the_top_at_300_°C_per_s": "1.8e+12", "log10_rate_constant_per_s": {"rev-vdW-DF2": [-2.2, 0.4, 2.1], "r²SCAN+rVV10": [-2.8, -0.2, 1.7], "optB88-vdW": [-2.8, -0.2, 1.7], "RPBE": [-6.0, -2.8, -0.6], "range": [3.8, 3.2, 2.7], "range_without_RPBE": [0.6, 0.6, 0.4]}}}, "in_rev-vdW-DF2": {"apart": {"cymene*": "C to 1 Ru (×6); H to 1 Ru", "O*": "O to 2 Ru", "cyclo[C(CH(CH2)(CH3))CHCHC(CH3)CHCH]*": "C to 1 Ru (×7)", "OH*": "O to 2 Ru"}, "along_the_path": {"before": {"eV_against_the_top_on_the_structures_mesh": -0.97, "parting_C13–H16_Å": 1.13, "forming_H16–O25_Å": 2.37, "bonded": "C to 1 Ru (×4); O to 3 Ru"}, "top": {"eV_against_the_top_on_the_structures_mesh": 0.0, "parting_C13–H16_Å": 1.52, "forming_H16–O25_Å": 1.23, "bonded": "C to 1 Ru (×6); O to 3 Ru"}, "after": {"eV_against_the_top_on_the_structures_mesh": -0.42, "parting_C13–H16_Å": 2.61, "forming_H16–O25_Å": 0.98, "bonded": "C to 1 Ru (×6); O to 3 Ru"}}, "at_the_top": {"bonds_to_the_slab_Å": {"C5–Ru(s)": [2.2], "C6–Ru(s)": [2.19], "C8–Ru(s)": [2.52], "C10–Ru(s)": [2.17], "C13–Ru(s)": [2.23], "C21–Ru(s)": [2.19], "O25–Ru(s)": [2.06, 2.12, 2.12]}, "own_bonds_Å": {"C1–C5": 1.5, "C5–C6": 1.44, "C6–C8": 1.44, "C8–C10": 1.43, "C10–C11": 1.52, "C11–C13": 1.54, "C11–C17": 1.54, "C10–C21": 1.44, "C5–C23": 1.45, "C21–C23": 1.43, "H16–O25": 1.23}, "bader_charge_e": -1.03, "bader_charges_e": {"C1": 0.04, "C5": -0.08, "C6": -0.11, "C8": -0.09, "C10": -0.09, "C11": 0.09, "C13": -0.32, "C17": 0.02, "C21": -0.11, "C23": -0.09, "O25": -0.99}, "work_function_eV": {"clean": 4.87, "with_it": 4.18}, "d_band_centre_of_the_bonded_atoms_when_clean_eV": -1.43, "largest_move_of_a_slab_atom_Å": 0.1, "wavenumbers_cm-1": "1408i 40 61 78 146 169 193 201 222 235 237 264 285 305 324 337 377 393 435 448 462 531 542 553 584 654 681 760 769 777 857 874 877 919 938 945 962 996 1004 1040 1046 1077 1099 1112 1149 1175 1206 1251 1271 1281 1318 1336 1350 1358 1398 1404 1409 1424 1434 1440 1442 1454 2815 2863 2903 2917 2933 2958 2988 3001 3008 3022 3041 3071 3089", "structure_Å": "C1 0.00 0.00 2.70; H2 0.84 0.61 2.33; H3 0.13 -0.13 3.79; H4 -0.93 0.57 2.54; C5 -0.05 -1.34 2.02; C6 -1.26 -2.09 1.86; H7 -2.23 -1.67 2.13; C8 -1.17 -3.51 1.63; H9 -2.09 -4.06 1.45; C10 0.01 -4.28 1.91; C11 -0.11 -5.76 2.24; H12 -0.98 -6.13 1.66; C13 1.11 -6.60 1.85; H14 1.10 -7.55 2.42; H15 2.07 -6.14 2.18; H16 0.77 -7.59 0.74; C17 -0.45 -5.92 3.74; H18 -0.63 -6.98 3.98; H19 -1.34 -5.34 4.01; H20 0.39 -5.57 4.37; C21 1.23 -3.52 2.03; H22 2.17 -3.98 2.31; C23 1.17 -2.10 1.86; H24 2.12 -1.55 1.90; O25 0.27 -8.48 0.06; Ru(s) -0.64 -1.34 -0.10; Ru(s) 0.67 -3.71 -0.08; Ru(s) 2.03 -6.06 -0.11; Ru(s) -0.06 -7.11 -1.51; Ru(s) 1.28 -9.55 -1.46; Ru(s) -1.41 -9.43 -0.67"}}, "notes": ["Whatever has over nine atoms other than H is in a wider cell than the rest. Each energy is taken against its own cell's clean slab."], "run_times": ["a search for a fragment's poses with the learned potential PET-MAD (124 atoms): 1,236 s on 16 vCPUs (AMD EPYC).", "a search for a step's saddles with the learned potential PET-MAD (125 atoms): 3,372 s on 16 vCPUs (Intel Xeon).", "rev-vdW-DF2 search for a saddle and its ends in our DFT code, with the learned potential PET-MAD choosing the steps, 2 runs (125 atoms): 3,377 to 4,117 s each on 16 vCPUs (Intel Xeon).", "rev-vdW-DF2 relaxation of a slab in our DFT code (100 atoms): 60 s on 16 vCPUs (AMD EPYC).", "rev-vdW-DF2 single point on a slab in our DFT code, with a search for lower electronic states, 3 runs (100 to 125 atoms): 44 to 722 s each on 16 vCPUs (AMD EPYC).", "r²SCAN+rVV10 single point on a slab in our DFT code, with a search for lower electronic states, 2 runs (100 to 125 atoms): 226 to 741 s each on 16 vCPUs (AMD EPYC).", "optB88-vdW single point on a slab in our DFT code, with a search for lower electronic states, 2 runs (100 to 125 atoms): 54 to 142 s each on 16 vCPUs (AMD EPYC, Intel Xeon).", "RPBE single point on a slab in our DFT code, with a search for lower electronic states, 2 runs (100 to 125 atoms): 59 to 65 s each on 16 vCPUs (AMD EPYC, Intel Xeon).", "searches for saddles and their ends with a learned potential, and not DFT (125 atoms): 19 s on one shared H100.", "rev-vdW-DF2 force constants of an adsorbate by finite differences in our DFT code, 5 runs (125 atoms): 1,056 to 2,116 s each on 16 vCPUs (AMD EPYC, Intel Xeon)."]}